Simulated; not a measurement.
{"formula": "Sc3MgS", "space_group": "Pm-3m", "property": "optical response and colour of a metal", "method": {"name": "r²SCAN", "program": "dft", "known_error": "In our tests on 21 metals, its reflectance near 633 nm missed the measured one by 4 percentage points in the median, but by 19 to 28 in copper, TiN and AuAl₂, and in an earlier test by 38 in VN."}, "notes": ["The spectrum is that of independent particles, without local fields or spin–orbit coupling. The free electrons' damping isn't calculated, but taken as 0.1 eV. The transitions between bands are smeared by 0.1 eV, and their lifetimes, which would smooth peaks and dips, are left out.", "A reflectance is a flat surface's at normal incidence, and the colour is that of its mirror reflection in daylight. They and ε are means over polarisations. The film is free-standing and has that mean ε, and the sunlight is AM1.5G. The sphere is far smaller than the wavelength, and a value for a range is a mean over photon energy. The dip is the lowest clear local minimum from 390 to 750 nm, and its place is only rough.", "The lowest plasmon is taken as the first energy at which ε₁ rises through zero with an ε₂ under 2, or under 5 if that zero is sharp. The strongest peak of energy loss can lie far higher. Over 8 eV ε₁ often grazes zero, so the plasmon can be many eV wide, and another zero could have counted. Its energy hasn't been tested against measurement."], "values": {"unscreened_plasma_energy_of_free_electrons_eV": 2.57, "lowest_plasmon_eV": 8.05, "interband_onset_eV": null, "reflectance_percent": {"450 nm": 44, "550 nm": 53, "633 nm": 50, "650 nm": 50}, "permittivity_at_633_nm": {"ε1": 1.7, "ε2": 18}, "dip_in_reflectance": {"wavelength_nm": 400, "reflectance_percent": 30}, "interband_ε2": {"0.5 eV": 22, "0.75 eV": 23, "1 eV": 25, "1.25 eV": 20, "1.5 eV": 19, "2 eV": 18, "3 eV": 5.9, "5 eV": 6.7}, "colour_CIELAB": {"L*": 77, "a*": -2, "b*": 6, "C*": 6}, "sunlight_absorbed_by_an_opaque_piece_percent": 50, "daylight_through_a_10_nm_film_percent": 30, "absorption_of_a_small_sphere_in_water_um2_per_um3": {"400 to 700 nm": 24, "700 to 1350 nm": 6.1}, "mean_interband_ε2_from_800_to_2500_nm": 22}, "structure": {"cell": {"a": 4.871}, "sites": [["Sc", "3c", 0, 0.5, 0.5], ["Mg", "1a", 0, 0, 0], ["S", "1b", 0.5, 0.5, 0.5]], "relaxed_in": "r²SCAN", "starting_structure": "a calculated one from the Alexandria database"}, "ground_state": {"method": "r²SCAN", "program": "dft", "energy_above_hull_meV_per_atom": 74, "magnetic_order": "none"}, "notes_on_the_results": {"notes": ["The mean ε₁ first rises through zero at 0.48 eV, but with an ε₂ of 28 that is too damped to count as a plasmon. The lowest zero that is sharp, or has little loss, is the plasmon at 8.05 eV.", "Up to 8 eV, the mean ε₂ of the transitions between bands has local peaks of 25 at 1.0 eV, 9.5 at 3.6 eV and 4.7 at 6.8 eV. It is already over 1 at 0.3 eV, the lowest energy that is looked at, so no onset is given. A clear window, in which it stays under 1 just above the plasmon, is looked for only where the plasmon lies under 5 eV.", "Between 0.5 and 5 eV, a small sphere of it in water absorbs with its most prominent peak at 2.96 eV, where its cross-section for each volume is 43 μm² per μm³ and ε is −1.1 + 6.4i. By 5 eV that cross-section has risen further, to 80. The sphere's plasmon needs ε₁ near −3.5 and a small ε₂."]}, "run_times": {"this_property": ["r²SCAN single point with independent-particle optics (5 atoms, 500 k-points, 74 bands, k·p interpolation between the k-points): 25 s on 4 vCPUs (Intel Xeon)."]}}